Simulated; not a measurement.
{"formula": "Ca2MnTiO6", "space_group": "I4/m", "property": "orbital make-up of the electronic states", "method": {"name": "r²SCAN+U (U = 1.7 eV on Mn and 1.4 eV on Ti), with Löwdin's projections of the states", "program": "our DFT code", "known_error": "In our tests on eleven compounds of Cr to Ni, VASP's U, which acts on other orbitals than our DFT code's, gave the d states 1 to 9 points more of the valence edge, in one made the lowest empty state another band's, and moved the d states' centre up by up to 0.4 eV and the anion's p down by up to 0.6 in the five where those were compared, while another choice of orbitals often changes a share by 10 to 60% of itself."}, "notes": ["Our DFT code projects the states on free atoms' orbitals, made orthogonal by Löwdin's method, and our own script averages over energy, so counts and shares are approximate.", "A shell's centre is the mean energy of the middle 80% of its filled states, over all its element's atoms, and its marks are the means around their 10% and 90% points. Its count includes its share of the bonds, so a formally empty shell has one too.", "What a shell has below the lowest energy that is counted, as in the 2s bands of N, O and F, is left out, so its count can be short.", "Energies are from the valence-band top, and states are counted down to −12 eV. A shell may have gaps between its marks, so its centre is a mean and needn't be a level. Weight in a distant band can pull a mark far out, and the centre too.", "The U lowers the filled states of the shell that it acts on and raises the empty ones, so these figures depend on its size.", "The shares of the highest filled and the lowest empty state are means over any states that are degenerate with them. Those within 0.3 eV can differ, since a flatter band nearby can outweigh that state.", "The rest of the states lies in shells that aren't named, such as most elements' outer s, or in no orbital, as between the atoms. Most metals' empty p shells aren't projected on, so their neighbours' counts and shares take in part of that weight.", "The empty d shell of Ca is projected on for the shares, and not for the counts.", "The d shell of Ca is wide enough to take in part of the neighbours' states, so its weight in the filled states can be too high.", "The remaining notes are on the crystal's structure and ground state.", "A real form can lie above another if it is made at high pressure or temperature. DFT can also misrank two forms, as r²SCAN puts rutile above anatase, and hcp Co above bcc.", "In our tests on oxides, the gap in r²SCAN with a U missed measured ones by 0.5 eV on average, and was about as often too wide as too narrow.", "r²SCAN+U can choose the wrong magnetic order, or give one to a crystal that really has none."], "caution": "The crystal's structure or ground state is in some doubt; see the notes after the results.", "structure": {"cell": {"a": 5.294, "c": 7.662}, "sites": [["Ca", "4d", 0, 0.5, 0.25], ["Mn", "2a", 0, 0, 0], ["Ti", "2b", 0, 0, 0.5], ["O", "4e", 0, 0, 0.2463], ["O", "8h", 0.1928, 0.2999, 0]], "relaxed_in": "r²SCAN+U (U = 1.7 eV on Mn and 1.4 eV on Ti)", "starting_structure": "a calculated one from the Open Quantum Materials Database"}, "values": {"filled_shells": {"Mn 3d": {"electrons_per_atom": 4.8, "centre_eV": -3.91, "lower_mark_eV": -5.3, "upper_mark_eV": -0.9}, "Ti 3d": {"electrons_per_atom": 2.0, "centre_eV": -3.36, "lower_mark_eV": -4.9, "upper_mark_eV": -1.5}, "O 2p": {"electrons_per_atom": 5.1, "centre_eV": -2.32, "lower_mark_eV": -4.7, "upper_mark_eV": -0.5}}, "shares_within_0.3_eV_of_the_valence_band_top_percent": {"O 2p": 91, "Mn 3d": 5, "Ca 3d": 3, "the rest": 1}, "shares_within_0.3_eV_of_the_conduction_band_bottom_percent": {"Mn 3d": 48, "Ti 3d": 25, "O 2p": 16, "Ca 3d": 1, "the rest": 9}, "shares_of_the_highest_filled_state_percent": {"O 2p": 95, "Ca 3d": 2, "Mn 3d": 2, "the rest": 1}, "shares_of_the_lowest_empty_state_percent": {"Mn 3d": 49, "Ti 3d": 29, "O 2p": 11, "Ca 3d": 1, "the rest": 9}}, "ground_state": {"method": "r²SCAN+U", "program": "our DFT code", "energy_above_hull_meV_per_atom": 13, "magnetic_order": "antiferromagnetic"}, "notes_on_the_results": {"notes": ["The remaining notes are on the crystal's structure and ground state.", "The crystal lies 13 meV per atom above another structure of this formula, one from the Materials Project in space group P2_1/c."]}, "run_times": {"this_property": ["Our DFT code, r²SCAN+U single point with density of states, 2 runs (20 atoms, 100 k-points, 968-point k-mesh for the density of states, spin-polarised): 33 to 35 s each on 16 vCPUs (AMD EPYC).", "Of these, the runs added for the analysis of the shells (methods run: r²SCAN+U) used 8.8 vCPU-minutes.", "Of these, the runs added for the analysis of the band edges (methods run: r²SCAN+U) used 9.3 vCPU-minutes.", "A calculation may also rest on runs that weren't added for it."]}}